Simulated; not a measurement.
{"formula": "LaAlO3", "space_group": "I4/mcm", "property": "refractive index and optical absorption", "method": {"name": "r²SCAN by independent particles, moved to HSE06's gap, without excitons, local fields, phonons or spin–orbit coupling", "program": "dft", "known_error": "In our tests on 54 crystals with direct gaps over 1.2 eV, it missed the refractive index measured below the gap by 3% on average, while Abbe numbers were about a quarter too high, and absorption near the edge was often only half the measured."}, "notes": ["r²SCAN misplaces the f levels of La, so the transitions from or to them are unreliable.", "The remaining notes are on the crystal's structure and ground state.", "A measured crystal that otherwise matches it is reported with a distortion to a lower symmetry, which the calculated one lacks.", "The gap in r²SCAN is typically 20 to 30% too narrow, by our tests."], "structure": {"cell": {"a": 5.353, "c": 7.608}, "sites": [["La", "4b", 0, 0.5, 0.25], ["Al", "4c", 0, 0, 0], ["O", "4a", 0, 0, 0.25], ["O", "8h", 0.225, 0.725, 0]], "relaxed_in": "r²SCAN", "starting_structure": "a calculated one from the Materials Project"}, "values": {"refractive_index_at_long_wavelengths": 2.03, "electronic_permittivity": 4.11, "refractive_index_at_589_nm": 2.06, "refractive_index_at_589_nm_by_polarisation": {"across c": 2.06, "along c": 2.07}, "birefringence_at_long_wavelengths": 0.016, "birefringence_at_589_nm": 0.017, "abbe_number": 45, "onset_of_direct_absorption_at_1_per_μm_eV": 5.9, "onset_above_band_gap_eV": 0.97, "onset_of_direct_absorption_at_10_per_μm_eV": 6.09, "direct_absorption_at_589_nm_per_μm": 0, "efficiency_of_an_ideal_solar_cell_0.5_μm_thick_by_direct_absorption_percent": 0.0}, "measured": ["The measured refractive index is 2, for light of 1,240 nm, by spectroscopic ellipsometry, on a single crystal, for the crystal whose published structure has space group R-3c (Nepomniashchaia et al., Optical Materials Express, 2022).", "An index that is measured with visible or near-infrared light lies above its long-wavelength limit, and the more so the nearer the light is to the gap.", "Measured on LaAlO3 (phase not stated): electronic permittivity 4.", "Measured on LaAlO3 (R-3c): refractive index 2 (single crystal, at 611 nm).", "Measured on LaAlO3 (phase not stated): refractive index 4.98 (at 299792 nm, at 1 THz)."], "ground_state": {"method": "r²SCAN", "program": "dft", "energy_above_hull_meV_per_atom": 0, "magnetic_order": "none"}, "notes_on_the_results": {"notes": ["Every transition is moved up by 0.86 eV, which makes the least direct gap 5.02 eV, as in HSE06. The band gap in HSE06 is 4.94 eV, and without phonons nothing is absorbed between the two.", "The transition across r²SCAN's least direct gap, at Γ, is forbidden or nearly so: its Kane energy 2|p|²/m is under 0.01 eV. The first transition at that point whose mean Kane energy is 1 eV or more lies 1.38 eV higher.", "Direct absorption that is under 1 per μm, but can still matter in a thick piece, begins at the least direct gap of 5.02 eV.", "The polarisations' onsets lie close together: their spread, from where one reaches 1 per μm to where all do, is 0.01 eV.", "Up to 12 eV, the mean ε₂, smoothed, has peaks of 4.9 at 7.1 eV and 7.1 at 8.9 eV.", "The onsets share the error of HSE06's gap. In our tests on crystals other than halides to which it gave 4 to 6 eV, HSE06 missed 14 measured band gaps by 0.4 eV on average, nearly always too narrow, and 28 edges of absorption by as much, either way."]}, "run_times": {"this_property": ["HSE06 single point with band energies, 2 runs (10 atoms, 75 k-points): 8 s (bands at 3 k-points) and 10 s (bands at 1 k-point) on 16 vCPUs (AMD EPYC).", "r²SCAN single point with independent-particle optics, 2 runs (10 atoms, 144 k-points): 5 s (1 k-point for the optics, 41 empty bands) and 74 s (51 empty bands) on 4 vCPUs (AMD EPYC).", "Together these used 10 vCPU-minutes."]}}